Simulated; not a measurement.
{"formula": "AgPdO(PO4)", "space_group": "P-1", "property": "magnetic ordering temperature, exchange couplings and magnons", "method": {"name": "r²SCAN fit to collinear orders' energies, with a classical Monte Carlo", "program": "The DFT code and UppASD 6.0.2", "known_error": "On insulators in our tests, it came within a quarter of the measured ordering temperature for 8 of 17, and was mostly too high."}, "notes": ["The couplings are from the energies of collinear orders, with the relaxed crystal held. 17 runs were made, in cells of up to 64 atoms. The k-meshes have 30 to 64 points.", "The magnons are from linear spin-wave theory without anisotropy.", "The Curie–Weiss temperature is much rougher than an ordering temperature, and can have the wrong sign where couplings compete.", "A coupling's neighbours are the number of such pairs that an atom of its first site has, on average.", "With the same couplings, quantum spins S would have mean-field and Curie–Weiss temperatures (S + 1)/S times as large as these classical ones.", "An element's sites are numbered as they come in the structure.", "The remaining notes are on the crystal's structure and ground state.", "r²SCAN can choose the wrong magnetic order, or give one to a crystal that really has none."], "caution": "Some of these results are doubtful; see the notes after them.", "structure": {"cell": {"a": 5.337, "b": 5.7, "c": 7.068, "alpha": 105.01, "beta": 105.74, "gamma": 103.17}, "sites": [["Ag", "2i", 0.3351, 0.6615, 0.2672], ["Pd", "1a", 0, 0, 0], ["Pd", "1b", 0, 0, 0.5], ["P", "2i", 0.3239, 0.6989, 0.7619], ["O", "2i", 0.1035, 0.6916, 0.871], ["O", "2i", 0.1202, 0.9361, 0.2655], ["O", "2i", 0.2633, 0.4266, 0.6145], ["O", "2i", 0.3219, 0.8918, 0.6453], ["O", "2i", 0.3878, 0.2295, 0.0675]], "relaxed_in": "r²SCAN", "starting_structure": "a calculated one from the Alexandria database"}, "values": {"neel_temperature_K": 22, "mean_field_temperature_K": 34, "curie_weiss_temperature_K": -12, "model_keeps_the_order": true, "magnon_bandwidth_meV": 12, "fastest_magnon_speed_km_per_s": 4.8, "slowest_magnon_speed_km_per_s": 1.6, "mean_spins_with_what_they_induce_μB": {"Pd2": 2.0}, "chief_couplings": [{"pair": "Pd2–Pd2", "distance_Å": 5.34, "neighbours": 2, "spins": "parallel", "J_meV": 1.46}, {"pair": "Pd2–Pd2", "distance_Å": 5.7, "neighbours": 2, "spins": "opposed", "J_meV": -2.63}, {"pair": "Pd2–Pd2", "distance_Å": 6.86, "neighbours": 2, "spins": "opposed", "J_meV": 0.65}, {"pair": "Pd2–Pd2", "distance_Å": 7.07, "neighbours": 2, "spins": "opposed", "J_meV": -0.99}]}, "ground_state": {"method": "r²SCAN", "program": "dft", "energy_above_hull_meV_per_atom": 44, "magnetic_order": "antiferromagnetic"}, "notes_on_the_results": {"notes": ["They are fitted to E = −Σ J e·e over pairs of unit vectors, so a positive J favours parallel spins. There are 7 couplings, out to 7.8 Å, which take in those of longer bonds. Of the couplings, 3 are too small to tell from none, and taken as none. The fit misses the energies by 0.39 meV per spin, where those energies span 10 meV per spin. So large a misfit could hide weak couplings that matter, so the results are rough.", "All of one atom's couplings add up to: Pd2 +8.85 meV. In such a sum each counts as positive where it favours this order. In the model, parallel spins lie 5.9 meV per spin above this order, with the structure held.", "In the model this order is stable against every small turn, so no spiral, canting or other order lies lower.", "The remaining notes are on the crystal's structure and ground state.", "The crystal's relaxation began in space group C2/c with 16 atoms in the primitive cell, and didn't keep that symmetry.", "Without a U, the gap in r²SCAN of a compound with moments on an open d shell can be several times too narrow."]}, "run_times": {"this_property": ["r²SCAN single point, 17 runs (spin-polarised): from 24 s (32 atoms, 64 k-points) to 69 s (64 atoms, 36 k-points) on 16 vCPUs (AMD EPYC), summing to 11 min.", "UppASD, classical Heisenberg Monte Carlo temperature scan with the model's ground state and spin waves (2 spins and 8 couplings per cell, supercells of some thousands of spins): 30 s on 16 vCPUs (AMD EPYC).", "Together these used 3.1 vCPU-hours."]}}